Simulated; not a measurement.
{"formula": "CeFe2Si2", "space_group": "I4/mmm", "property": "relaxed structure and formation energy", "method": {"name": "r²SCAN", "program": "dft", "known_error": "On magnetic metals in our tests, it missed measured formation enthalpies by 0.08 eV per atom and volumes by 2% on average."}, "notes": ["A learned potential took the relaxation's first steps, and DFT finished it. No distortion of lower symmetry was looked for, except any that an order of spins or orbitals brings, so the crystal may be unstable against one.", "The hull is built from a list of measured and predicted phases of these elements, in the same method. Most of those were relaxed by a learned potential and then loosely by DFT, which in a few left the potential's cell as it was.", "In our tests the cohesive energies of 22 transition metals missed by 0.4 eV per atom on average, and a compound carries its elements' errors in proportion.", "The states at the Fermi level are averaged over about 0.1 eV.", "The formation energy is relative to fcc Ce, ferromagnetic bcc Fe and diamond Si.", "r²SCAN leaves the 4f electron of trivalent Ce at the Fermi level, which can make an insulator a metal. A partly filled 4f shell has several states in r²SCAN, and a calculation can end in one that is up to 0.1 eV per atom above the lowest. r²SCAN puts the magnetic metals Cr, Fe and Co too low in energy beside many of their compounds, so one that has been made can seem unstable, most of all where that element is among its competing phases. In our tests, the formation energies of CoSb, Co₂P, Zr₂Co, HfCo₂, FeGe, FeSi and Cr₃Si lay about 0.1 to 0.2 eV per atom above measured ones, but those of Pt's alloys with Cr or Fe (CrPt₃, FePt, FePt₃ and Fe₃Pt) lay about as far below.", "r²SCAN can give a metal moments that are too large, or that the real one lacks, and can choose the wrong order.", "The moment on Ce is the spin alone, without the orbital moment, which opposes the spin and is usually larger."], "structure": {"cell": {"a": 3.941, "c": 10.59}, "sites": [["Ce", "2a", 0, 0, 0], ["Fe", "4d", 0, 0.5, 0.25], ["Si", "4e", 0, 0, 0.3832]], "relaxed_in": "r²SCAN", "before_relaxation": {"source": "a calculated one from the Materials Project", "space_group": "I4/mmm", "cell": {"a": 4, "c": 9.413}, "sites": [["Ce", "2a", 0, 0, 0], ["Fe", "4d", 0, 0.5, 0.25], ["Si", "4e", 0, 0, 0.3618]]}}, "values": {"formation_energy_eV_per_atom": -0.51, "energy_above_hull_meV_per_atom": 0, "cohesive_energy_eV_per_atom": 5.04, "band_gap_eV": 0.0, "states_at_fermi_level_per_eV_per_atom": 0.53, "unenhanced_sommerfeld_coefficient_mJ_per_K2_per_mol_of_atoms": 1.25, "density_g_per_cm3": 6.22, "volume_Å3_per_atom": 16.45, "magnetic_order": "ferromagnetic", "kind_of_order_is_decided_in_this_method": true, "net_moment_μB_per_formula_unit": 5.95, "dimensions_of_bonding": 3, "is_polar": false, "nearest_neighbours_Å": {"Fe–Si": 2.42, "Ce–Si": 3.05}, "neighbours": {"Ce": "8 Si at 3.05 Å, 8 Fe at 3.30 Å and 4 Ce at 3.94 Å", "Fe": "4 Si at 2.42 Å, 4 Fe at 2.79 Å and 4 Ce at 3.30 Å", "Si": "4 Fe at 2.42 Å, 1 Si at 2.47 Å and 4 Ce at 3.05 Å"}, "lowest_mixture_of_other_formulas": [{"formula": "Ce2FeSi3", "space_group": "P6/mmm", "share_of_atoms": 0.6, "formation_energy_eV_per_atom": -0.66, "structure_is_by_analogy": true}, {"formula": "Fe3Si", "space_group": "Pm-3n", "share_of_atoms": 0.4, "formation_energy_eV_per_atom": -0.217, "structure_is_from": "our own calculations"}], "energy_above_that_mixture_meV_per_atom": -28}, "notes_on_the_results": {"notes": ["The Fe₃Si in the mixture lies 15 meV per atom below a measured form, which is in space group Fm-3m (COD 9015475).", "Another structure of this formula, one from the Materials Project in space group I4/mmm too, with much the same sites but 2% smaller in volume, lies 10 meV per atom above the crystal.", "The relaxed crystal is itself among the listed phases, one from our own calculations."]}, "run_times": {"relaxation_and_ground_state": ["r²SCAN single point, 22 runs: from 8 s (5 atoms, 576 k-points, light settings) to 5.3 min (10 atoms, 288 k-points, spin-polarised, light settings) on 4 vCPUs (AMD EPYC), summing to 27 min.", "r²SCAN single point, 5 runs (10 atoms, spin-polarised): from 19 s (288 k-points, light settings) to 2.4 min (560 k-points) on 16 vCPUs (AMD EPYC), summing to 6.5 min.", "r²SCAN relaxation, 4 runs (5 atoms, 512 k-points, spin-polarised): from 49 s (2 steps) to 2.8 min (7 steps) on 4 vCPUs (AMD EPYC), summing to 6.9 min.", "r²SCAN relaxation, 5 runs (spin-polarised): from 73 s (5 atoms, 512 k-points, 8 steps) to 3.9 min (10 atoms, 240 k-points, 10 steps) on 16 vCPUs (AMD EPYC), summing to 16 min.", "r²SCAN single point with band energies (5 atoms, 1,152 k-points, bands at 284 k-points, spin-polarised): 24 s on 16 vCPUs (AMD EPYC).", "Together these used 8.3 vCPU-hours."]}}